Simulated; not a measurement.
{"formula": "Mn2TiO6", "space_group": "P-31m", "property": "magnetic ground state among collinear orders", "method": {"name": "r²SCAN+U (U = 1.7 eV on Mn and 1.4 eV on Ti)", "program": "dft", "known_error": "On oxides and halides with a U in our tests, it told rightly whether a magnet has a net moment or is an antiferromagnet in 158 of 184, missed measured ordered moments by 0.3 μB on average, and gave an order to 10 of 11 that really have none. Its competing phases and elements may have used one too. Put on one zero, their energies agreed within 0.13 meV per atom in nine of ten, but about one magnetic run in fifty ended in another state."}, "notes": ["The moments are spins alone, and a site's is that within a sphere whose radius is about 0.4 of its atom's shortest bond.", "In our tests on oxides, the gap in r²SCAN with a U missed measured ones by 0.5 eV on average, and was about as often too wide as too narrow."], "caution": "Some of these results are doubtful; see the notes after them.", "values": {"magnetic_order": "antiferromagnetic", "kind_of_order_is_decided_in_this_method": true, "net_moment_μB_per_formula_unit": 0.0, "site_moments_μB": {"Mn": [2.53, -2.53]}, "list_of_orders": [{"order": "spins opposed in 1/3 of the Mn–Mn pairs at 2.77 Å and all at 4.30 Å", "energy_meV_per_magnetic_atom": -5.4}, {"order": "the ground state's order (spins opposed in all of the Mn–Mn pairs at 2.77 Å and all at 4.30 Å)", "energy_meV_per_magnetic_atom": -4.8}, {"order": "spins opposed in 2/3 of the Mn–Mn pairs at 2.77 Å and all at 4.30 Å", "energy_meV_per_magnetic_atom": -3.8}, {"order": "spins opposed in none of the Mn–Mn pairs at 2.77 Å and all at 4.30 Å", "energy_meV_per_magnetic_atom": -1.9}, {"order": "parallel spins", "energy_meV_per_magnetic_atom": 0}]}, "structure": {"cell": {"a": 4.78, "c": 4.326}, "sites": [["Mn", "2c", "1/3", "2/3", 0], ["Ti", "1b", 0, 0, 0.5], ["O", "6k", 0.3402, 0, 0.2388]], "relaxed_in": "r²SCAN+U (U = 1.7 eV on Mn and 1.4 eV on Ti)", "starting_structure": "a calculated one from the Open Quantum Materials Database"}, "ground_state": {"method": "r²SCAN+U", "program": "dft", "energy_above_hull_meV_per_atom": 27}, "notes_on_the_results": {"notes": ["By their coarse meshes of k-points, the list's energies can be several meV off.", "Spins are opposed in all of the Mn–Mn pairs at 2.76 Å.", "This is the lowest state found from nine collinear starts. The list's distances and energies, per Mn, are from rougher runs with fewer k-points, on the structure relaxed from parallel spins. With the two compared states relaxed and with the full k-points, this state lies 6.4 meV per Mn below parallel spins. The order that is lowest in the list has no final run to set against this one, so the pattern of the opposed spins is in doubt. The list leaves out further states, from −1.4 up."]}}